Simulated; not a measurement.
{"formula": "Sb2O2(CO3)", "space_group": "Cm", "property": "electric field gradients and quadrupole couplings", "method": {"name": "r²SCAN+rVV10", "program": "dft", "known_error": "In our tests on 74 crystals, 83 quadrupole couplings of various elements lay typically 10% from the measured ones, and within 25% four times in five, though small ones can be far off."}, "notes": ["The gradients are for atoms at rest. Vzz is the tensor's principal value of largest size. A coupling is the size of eQVzz/h, for the isotope's tabulated quadrupole moment Q (Stone, IAEA, INDC(NDS)-0833, 2021). A site's number counts its element's sites in the structure's order.", "Spin–orbit coupling is left out, which can move the gradients at and beside Sb. In our tests it moved some heavy elements' by next to nothing, and Bi's in Bi₂Se₃ by over half.", "The remaining notes are on the crystal's structure and ground state.", "The gap in r²SCAN+rVV10 is typically 20 to 30% too narrow, by our tests."], "structure": {"cell": {"a": 5.548, "b": 12.503, "c": 4.148, "beta": 128.42}, "sites": [["Sb", "4b", 0, 0.1573, 0], ["C", "2a", 0.4412, 0, 0.759], ["O", "2a", 0.7044, 0, 0.0999], ["O", "4b", 0.3082, 0.0911, 0.5891], ["O", "4b", 0.3671, 0.2503, 0.2397]], "relaxed_in": "r²SCAN+rVV10", "starting_structure": "a calculated one from the Alexandria database"}, "values": {"sites": {"Sb": {"Vzz_1e21_V_per_m2": -39.2, "asymmetry": 0.54, "Vzz_axis": "at 37° to its shortest bond (to O)", "isotope": "121Sb", "quadrupole_coupling_size_MHz": 514, "highest_NQR_line_MHz": 147}, "C": {"Vzz_1e21_V_per_m2": 2.53, "asymmetry": 0.7}, "O1": {"Vzz_1e21_V_per_m2": -12.4, "asymmetry": 0.62, "isotope": "17O", "quadrupole_coupling_size_MHz": 7.67, "highest_NQR_line_MHz": 2.16}, "O2": {"Vzz_1e21_V_per_m2": 13.7, "asymmetry": 0.66, "isotope": "17O", "quadrupole_coupling_size_MHz": 8.46, "highest_NQR_line_MHz": 2.37}, "O3": {"Vzz_1e21_V_per_m2": 9.15, "asymmetry": 0.76, "isotope": "17O", "quadrupole_coupling_size_MHz": 5.66, "highest_NQR_line_MHz": 1.56}}}, "ground_state": {"method": "r²SCAN+rVV10", "program": "dft", "energy_above_hull_meV_per_atom": 57, "magnetic_order": "none"}, "notes_on_the_results": {"notes": ["By Löwdin's projections, Sb's p orbital along the axis of Vzz holds 0.79 electrons, and the two across it 0.50 each on average. These counts move charge from anions to cations, so they compare only between sites with like neighbours, and to about 0.03 electron. In our tests such counts followed large changes of a gradient, but not always those of about 10%."]}, "run_times": {"this_property": ["r²SCAN+rVV10 single point with electric field gradients (8 atoms, 320 k-points): 22 s on 4 vCPUs (AMD EPYC).", "r²SCAN+rVV10 single point (8 atoms, 320 k-points): 31 s on 4 vCPUs (AMD EPYC).", "Together these used 3.5 vCPU-minutes."]}}